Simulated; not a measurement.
{"subject": "A step of wet etching: the Si–O bond of Si(CH₂NH₂)(OH)₂–OSiH₃, attacked in water by F⁻, with 3 further water molecules", "context": "The cluster is a free molecule that stands for one site of a low-k film or a silane's monolayer, with no lattice to hold it. The etchant is met in ammonium fluoride and buffered HF. Clusters and etchants are crossed systematically, so this needn't be a workable etch, and one step's rate isn't a film's etch rate.", "cluster_smiles": "NC[Si:1](O)(O)[O:2][SiH3]", "etchant_smiles": "[F-:3]", "numbered_atoms": "1 is the centre, 2 leaves it, and 3 or an atom like it attacks. Protons on N, O, S and halogens are free to move, so the names are of the starting forms.", "total_charge": -1, "method": {"search": "A learned potential (OrbMol-v2), with a correction for the solvent that we fitted to DFT, searched at random for the complexes, intermediates and saddles, with protons passing directly or by way of the other molecules. It kept only paths on which the named etchant breaks the named bond, though a water may bind the centre too, and which leave the cluster's other bonds whole. So an attack by another of the molecules, on another bond or on a capping group may be faster. Most of that search ran on a quicker network that we taught to copy the potential, which then refined the lowest. All structures are closed shells, so no path by way of radicals, or of the solid's own electrons and holes, was searched.", "structures_and_vibrations": "B3LYP-D4 in PySCF, in a C-PCM continuum of water with SMD's radii (but at least 2 Å for metals), then converged the lowest candidates, followed each saddle downhill to both its ends by relaxations in short steps, and gave the vibrations, by differences of its forces. Its basis is def2-SVP on H to F, and def2-TZVP on heavier atoms without the main groups' f functions, with diffuse functions on N, chalcogens and halogens. Every structure, vibration and energy here is from DFT or beyond. ", "energies": "Final energies are single points by PySCF, in the def2-TZVPD basis with density fitting, in SMD's continuum of water at 25 °C, with SMD18's radii for Br and I and at least 2 Å for each metal. Elements past Kr have def2's scalar-relativistic core potentials, and there is no other relativity, no spin–orbit coupling and no counterpoise correction. The second continuum is C-PCM, with 1.2 times the van der Waals radii (1.32 Å for H, and at least 2.4 Å for metals) and no surface tensions. The values in a vacuum are on the same structures. There most ions with two or more negative charges don't bind their last electrons, which only the basis holds in. CCSD(T) is a composite estimate of its basis limit in a vacuum, with ωB97M-V's solvation energy added: Hartree–Fock in quadruple zeta, MP2's correlation extrapolated from triple and quadruple zeta (both by PySCF), and Psi4's DLPNO-CCSD(T) less its local MP2 in triple zeta, with its normal cut-offs, but for a tight one on pairs and looser ones on triples. The bases are jun-cc-pV(n+d)Z for H, B to F and Al to Cl, cc-pwCVnZ for the d block, and aug-cc-pwCVnZ less its highest diffuse shell for the heavier p block, with core potentials from Cu on. The d block's outer cores and the heavier p block's d shells are correlated, and other cores are frozen. On 14 small reactions of ours, the local approximation was 0.014 eV (0.6% of their mean size) from canonical CCSD(T) on average, and at most 0.04 eV (3%), and bound every complex a little too weakly.", "charges_and_bond_orders": "Charges, Wiberg's bond orders (both in intrinsic atomic orbitals) and frontier levels are ωB97M-V's in SMD. Atoms are numbered by their lines in that point's own structure, and angles are in degrees.", "free_energies": "A free energy adds to each method's energy the zero-point and thermal terms of a rigid rotor and harmonic oscillator, with Grimme's free-rotor entropy for soft modes, at 1 mol/L. Each state is the lowest arrangement that was found for it, with no symmetry number or entropy of conformers, so values are for one bond. Changes of conformer and of hydrogen bonds, the moves of protons away from an intermediate's centre or within the reactants' and products' complexes, and a metal's uptake of water are all taken to be fast.", "barriers_and_rates": "The barrier is the largest rise in free energy along the path, from the separate reactants, their complex, or any intermediate that is reached before that rise's top. B3LYP-D4, with estimated thermal terms, judges which minima off the path are so reached. But where such a minimum seemed deep enough to raise the barrier, and its way in lay within about 30 kJ/mol of that top, ωB97M-V at 25 °C settles it for all methods. Every method's barrier is along the path that is lowest by ωB97M-V, which needn't be its own lowest. Rates are Eyring's, with no tunnelling or recrossing. The continuum is that of pure water at 25 °C at every temperature, which is a rough stand-in for a hot or concentrated bath, and its own entropy is counted in the energy. Bringing molecules together costs a gas's entropy here, so a barrier from the separate reactants probably grows too fast with temperature, by roughly 15 kJ/mol in 100 K, and these rates give no reliable activation energy."}, "known_errors": "These calculations missed their check against measurements, in every method. On 31 measured rates of molecules in water, ωB97M-V's barriers are 13 kJ/mol (17%) off on average, which is over a hundredfold in rate. It orders 49 of 53 clearly different pairs of molecules' rates rightly, but its differences are about as far off as the measured ones are large. Against 19 etch rates of Si, Ge and their compounds, each taken as one site's barrier, it's 27 kJ/mol (30%) off, and orders only 16 of 21 clear pairs rightly, so it doesn't predict selectivities. Its 22 activation energies are 30 kJ/mol (51%) too low on average. No molecule tested an oxidation, fluoride's attack on Si, or any bond of Si or Ge but Si–O, and nothing tested HfO₂, ZrO₂, a low-k film or any III–V compound but AlN. For Si–O bonds, ωB97M-V's barriers are 13 kJ/mol (19%) too high on average for four methylsiloxanes with H₃O⁺ and OH⁻, but 30 (30%) too low against six etch rates of silica. In our own tests, three new searches in place of the one, with an earlier and less thorough way of following them up, moved 102 barriers by 4 kJ/mol (6%) on average, 13 of them by over 10, and by at most 26. Converging and vibrating the structures again in a triple-zeta basis on every atom moved 21 smaller cases' barriers by 1.2 kJ/mol (1.4%) on average, and by at most 4. The forces leave out the grid's response. Adding it, on a finer grid, moved 34 structures' free energies by 0.3 kJ/mol on average (0.4% of a typical barrier), and by at most 3.", "separate_reactants": {"about": "The zero of every level is the cluster alone at 1 mol/L, and the etchant together with its waters at 1 mol/L, each in the continuum.", "cluster": {"centre": "Si3", "centre's_charge": 1.85, "centre's_neighbours": [{"atoms": "Si3–O6", "group": "O(Si), which leaves", "length_ang": 1.633, "bond_order": 0.72, "charge": -1.02, "hydrogen_bonds_accepted": 0}, {"atoms": "Si3–C2", "group": "CH₂(N)", "length_ang": 1.858, "bond_order": 0.77, "charge": -0.59, "angle_from_the_leaving_atom": 111}, {"atoms": "Si3–O4", "group": "OH", "length_ang": 1.651, "bond_order": 0.74, "charge": -0.92, "hydrogen_bonds_accepted": 0, "angle_from_the_leaving_atom": 104}, {"atoms": "Si3–O5", "group": "OH", "length_ang": 1.643, "bond_order": 0.77, "charge": -0.91, "hydrogen_bonds_accepted": 0, "angle_from_the_leaving_atom": 110}], "highest_filled_eV": -9.323, "lowest_empty_eV": 0.763}, "etchant_with_its_waters": {"molecules": "F⁻ + 3 H₂O", "highest_filled_eV": -11.043, "imaginary_modes_counted_as_real_per_cm": ["44i"]}}, "mechanism": "associative: the centre takes a new group, and the bond breaks afterwards", "lowest_path_found": [{"point": "the reactants' complex", "molecules": "Si₂CH₉NO₃ + F⁻ + 3 H₂O", "free_energy_at_25_C_kJ_per_mol": {"ωB97M-V": 15.2, "PBE0-D3(BJ)": 6.2, "r²SCAN-D4": -3.5, "LC-ωPBE-D3(BJ)": 17.6, "ωB97M-V in C-PCM": 15.7}, "energy_without_thermal_terms_by_ωB97M-V_kJ_per_mol": -75.3, "centre": "Si3", "centre's_charge": 1.78, "centre's_neighbours": [{"atoms": "Si3–O6", "group": "O(Si), which leaves", "length_ang": 1.657, "bond_order": 0.68, "charge": -1.02, "hydrogen_bonds_accepted": 0}, {"atoms": "Si3–C2", "group": "CH₂(N)", "length_ang": 1.899, "bond_order": 0.69, "charge": -0.6, "angle_from_the_leaving_atom": 105}, {"atoms": "Si3–O4", "group": "OH", "length_ang": 1.656, "bond_order": 0.73, "charge": -0.96, "hydrogen_bonds_accepted": 0, "angle_from_the_leaving_atom": 104}, {"atoms": "Si3–O5", "group": "O", "length_ang": 1.59, "bond_order": 0.98, "charge": -1.09, "hydrogen_bonds_accepted": 2, "angle_from_the_leaving_atom": 113}]}, {"point": "saddle 1", "what": "Between the two ends of its descents, Si3–F8 forms.", "unstable_mode_per_cm": "130i", "that_mode_mostly_changes": ["Si3–F8"], "free_energy_at_25_C_kJ_per_mol": {"ωB97M-V": 33.2, "PBE0-D3(BJ)": 36.8, "r²SCAN-D4": 27.0, "LC-ωPBE-D3(BJ)": 40.2, "ωB97M-V in C-PCM": 35.8}, "energy_without_thermal_terms_by_ωB97M-V_kJ_per_mol": -41.9, "centre": "Si3", "centre's_charge": 1.8, "centre's_neighbours": [{"atoms": "Si3–O6", "group": "O(Si), which leaves", "length_ang": 1.69, "bond_order": 0.62, "charge": -1.03, "hydrogen_bonds_accepted": 0}, {"atoms": "Si3–C2", "group": "CH₂(N)", "length_ang": 1.881, "bond_order": 0.74, "charge": -0.57, "angle_from_the_leaving_atom": 99}, {"atoms": "Si3–O4", "group": "OH", "length_ang": 1.664, "bond_order": 0.73, "charge": -0.91, "hydrogen_bonds_accepted": 0, "angle_from_the_leaving_atom": 97}, {"atoms": "Si3–O5", "group": "OH", "length_ang": 1.666, "bond_order": 0.73, "charge": -0.9, "hydrogen_bonds_accepted": 0, "angle_from_the_leaving_atom": 97}, {"atoms": "Si3–F8", "group": "F", "length_ang": 2.191, "bond_order": 0.22, "charge": -0.67, "hydrogen_bonds_accepted": 2, "angle_from_the_leaving_atom": 176}]}, {"point": "intermediate 1", "what": "an adduct", "molecules": "Si₂CH₉NO₃F⁻ + 3 H₂O", "free_energy_at_25_C_kJ_per_mol": {"ωB97M-V": 28.0, "PBE0-D3(BJ)": 29.3, "r²SCAN-D4": 20.3, "LC-ωPBE-D3(BJ)": 36.1, "ωB97M-V in C-PCM": 23.0}, "energy_without_thermal_terms_by_ωB97M-V_kJ_per_mol": -60.2, "centre": "Si3", "centre's_charge": 1.8, "centre's_neighbours": [{"atoms": "Si3–O6", "group": "O(Si), which leaves", "length_ang": 1.767, "bond_order": 0.52, "charge": -1.02, "hydrogen_bonds_accepted": 1}, {"atoms": "Si3–C2", "group": "CH₂(N)", "length_ang": 1.895, "bond_order": 0.72, "charge": -0.58, "angle_from_the_leaving_atom": 91}, {"atoms": "Si3–O4", "group": "OH", "length_ang": 1.692, "bond_order": 0.7, "charge": -0.91, "hydrogen_bonds_accepted": 0, "angle_from_the_leaving_atom": 90}, {"atoms": "Si3–O5", "group": "OH", "length_ang": 1.7, "bond_order": 0.67, "charge": -0.89, "hydrogen_bonds_accepted": 1, "angle_from_the_leaving_atom": 90}, {"atoms": "Si3–F8", "group": "F", "length_ang": 1.787, "bond_order": 0.44, "charge": -0.67, "hydrogen_bonds_accepted": 0, "angle_from_the_leaving_atom": 177}]}, {"point": "saddle 2", "what": "Between the two ends of its descents, Si3–O6 breaks.", "unstable_mode_per_cm": "173i", "that_mode_mostly_changes": ["Si3–O6"], "free_energy_at_25_C_kJ_per_mol": {"ωB97M-V": 57.9, "PBE0-D3(BJ)": 56.6, "r²SCAN-D4": 45.9, "LC-ωPBE-D3(BJ)": 66.4, "ωB97M-V in C-PCM": 54.8}, "energy_without_thermal_terms_by_ωB97M-V_kJ_per_mol": -20.6, "centre": "Si3", "centre's_charge": 1.83, "centre's_neighbours": [{"atoms": "Si3–O6", "group": "O(Si), which leaves", "length_ang": 2.335, "bond_order": 0.21, "charge": -1.04, "hydrogen_bonds_accepted": 2}, {"atoms": "Si3–C2", "group": "CH₂(N)", "length_ang": 1.881, "bond_order": 0.75, "charge": -0.57, "angle_from_the_leaving_atom": 89}, {"atoms": "Si3–O4", "group": "OH", "length_ang": 1.656, "bond_order": 0.75, "charge": -0.91, "hydrogen_bonds_accepted": 0, "angle_from_the_leaving_atom": 80}, {"atoms": "Si3–O5", "group": "OH", "length_ang": 1.645, "bond_order": 0.77, "charge": -0.92, "hydrogen_bonds_accepted": 0, "angle_from_the_leaving_atom": 84}, {"atoms": "Si3–F8", "group": "F", "length_ang": 1.67, "bond_order": 0.54, "charge": -0.63, "hydrogen_bonds_accepted": 0, "angle_from_the_leaving_atom": 174}]}, {"point": "the products' complex", "molecules": "SiCH₆NO₂F + SiH₃O⁻ + 3 H₂O", "free_energy_at_25_C_kJ_per_mol": {"ωB97M-V": 30.0, "PBE0-D3(BJ)": 17.6, "r²SCAN-D4": 6.4, "LC-ωPBE-D3(BJ)": 35.3, "ωB97M-V in C-PCM": 29.2}, "energy_without_thermal_terms_by_ωB97M-V_kJ_per_mol": -59.3, "centre": "Si3", "centre's_charge": 1.83, "centre's_neighbours": [{"atoms": "Si3–O6", "group": "O(Si), which leaves", "length_ang": 3.417, "bond_order": 0, "charge": -1.05, "hydrogen_bonds_accepted": 3}, {"atoms": "Si3–C2", "group": "CH₂(N)", "length_ang": 1.894, "bond_order": 0.69, "charge": -0.61}, {"atoms": "Si3–O4", "group": "OH", "length_ang": 1.644, "bond_order": 0.75, "charge": -0.97, "hydrogen_bonds_accepted": 0}, {"atoms": "Si3–O5", "group": "O", "length_ang": 1.581, "bond_order": 1.01, "charge": -1.1, "hydrogen_bonds_accepted": 2}, {"atoms": "Si3–F8", "group": "F", "length_ang": 1.637, "bond_order": 0.58, "charge": -0.6, "hydrogen_bonds_accepted": 0}]}], "barrier": {"at_25_C_kJ_per_mol": {"ωB97M-V": 57.9, "PBE0-D3(BJ)": 56.6, "r²SCAN-D4": 49.4, "LC-ωPBE-D3(BJ)": 66.4, "ωB97M-V in C-PCM": 54.8}, "range_over_the_methods_kJ_per_mol": 17.0, "that_range_as_percent_of_ωB97M-V's_barrier": 29, "by_ωB97M-V_it_runs": "from the separate reactants to saddle 2", "its_parts_by_ωB97M-V_kJ_per_mol": {"energy_in_a_vacuum": -91.1, "the_continuum": 70.4, "zero_point_energy": 16.4, "thermal_enthalpy": -6.2, "minus_T_times_entropy": 68.4}, "the_same_rise_by_the_structures'_B3LYP-D4_kJ_per_mol": 66.8}, "rates": [{"celsius": 25, "barrier_by_ωB97M-V_kJ_per_mol": 57.9, "log10_of_the_rate_per_second_with_1_mol_per_L_of_etchant": {"ωB97M-V": 2.6, "PBE0-D3(BJ)": 2.9, "r²SCAN-D4": 4.1, "LC-ωPBE-D3(BJ)": 1.2, "ωB97M-V in C-PCM": 3.2}, "log10_of_the_dilute_rate_constant_from_the_separate_reactants_by_ωB97M-V_L_per_mol_s": 2.6}, {"celsius": 80, "barrier_by_ωB97M-V_kJ_per_mol": 70.1, "log10_of_the_rate_per_second_with_1_mol_per_L_of_etchant": {"ωB97M-V": 2.5, "PBE0-D3(BJ)": 2.7, "r²SCAN-D4": 4.3, "LC-ωPBE-D3(BJ)": 1.2, "ωB97M-V in C-PCM": 3.0}}], "another_path": {"mechanism": "associative: the centre takes a new group, and the bond breaks afterwards", "points": ["the reactants' complex", {"point": "saddle 3", "what": "Between the two ends of its descents, Si3–F8 forms.", "unstable_mode_per_cm": "95i", "that_mode_mostly_changes": ["Si3–F8"], "free_energy_at_25_C_kJ_per_mol": {"ωB97M-V": 55.6, "PBE0-D3(BJ)": 57.5, "r²SCAN-D4": 42.4, "LC-ωPBE-D3(BJ)": 61.2, "ωB97M-V in C-PCM": 59.2}, "energy_without_thermal_terms_by_ωB97M-V_kJ_per_mol": -25.2, "centre": "Si3", "centre's_charge": 1.76, "centre's_neighbours": [{"atoms": "Si3–O6", "group": "O(Si), which leaves", "length_ang": 1.748, "bond_order": 0.55, "charge": -1.05, "hydrogen_bonds_accepted": 0}, {"atoms": "Si3–C2", "group": "CH₂(N)", "length_ang": 1.911, "bond_order": 0.68, "charge": -0.58, "angle_from_the_leaving_atom": 92}, {"atoms": "Si3–O4", "group": "OH", "length_ang": 1.692, "bond_order": 0.7, "charge": -0.92, "hydrogen_bonds_accepted": 0, "angle_from_the_leaving_atom": 91}, {"atoms": "Si3–O5", "group": "O", "length_ang": 1.62, "bond_order": 0.86, "charge": -1.03, "hydrogen_bonds_accepted": 3, "angle_from_the_leaving_atom": 101}, {"atoms": "Si3–F8", "group": "F", "length_ang": 1.986, "bond_order": 0.31, "charge": -0.71, "hydrogen_bonds_accepted": 0, "angle_from_the_leaving_atom": 169}]}, {"point": "intermediate 2", "what": "an adduct", "molecules": "Si₂CH₉NO₃F⁻ + 3 H₂O", "free_energy_at_25_C_kJ_per_mol": {"ωB97M-V": 50.9, "PBE0-D3(BJ)": 51.8, "r²SCAN-D4": 38.2, "LC-ωPBE-D3(BJ)": 54.9, "ωB97M-V in C-PCM": 56.7}, "energy_without_thermal_terms_by_ωB97M-V_kJ_per_mol": -31.7, "centre": "Si3", "centre's_charge": 1.77, "centre's_neighbours": [{"atoms": "Si3–O6", "group": "O(Si), which leaves", "length_ang": 1.806, "bond_order": 0.49, "charge": -1.05, "hydrogen_bonds_accepted": 0}, {"atoms": "Si3–C2", "group": "CH₂(N)", "length_ang": 1.919, "bond_order": 0.67, "charge": -0.57, "angle_from_the_leaving_atom": 90}, {"atoms": "Si3–O4", "group": "OH", "length_ang": 1.702, "bond_order": 0.69, "charge": -0.92, "hydrogen_bonds_accepted": 0, "angle_from_the_leaving_atom": 88}, {"atoms": "Si3–O5", "group": "O", "length_ang": 1.63, "bond_order": 0.82, "charge": -1.03, "hydrogen_bonds_accepted": 3, "angle_from_the_leaving_atom": 97}, {"atoms": "Si3–F8", "group": "F", "length_ang": 1.814, "bond_order": 0.41, "charge": -0.69, "hydrogen_bonds_accepted": 0, "angle_from_the_leaving_atom": 169}]}, {"point": "saddle 4", "what": "Between the two ends of its descents, Si3–O6 breaks.", "unstable_mode_per_cm": "198i", "that_mode_mostly_changes": ["Si3–O6"], "free_energy_at_25_C_kJ_per_mol": {"ωB97M-V": 60.3, "PBE0-D3(BJ)": 58.7, "r²SCAN-D4": 46.9, "LC-ωPBE-D3(BJ)": 66.0, "ωB97M-V in C-PCM": 64.8}, "energy_without_thermal_terms_by_ωB97M-V_kJ_per_mol": -20.6, "centre": "Si3", "centre's_charge": 1.79, "centre's_neighbours": [{"atoms": "Si3–O6", "group": "O(Si), which leaves", "length_ang": 2.229, "bond_order": 0.25, "charge": -1.09, "hydrogen_bonds_accepted": 1}, {"atoms": "Si3–C2", "group": "CH₂(N)", "length_ang": 1.903, "bond_order": 0.7, "charge": -0.58, "angle_from_the_leaving_atom": 83}, {"atoms": "Si3–O4", "group": "OH", "length_ang": 1.674, "bond_order": 0.72, "charge": -0.92, "hydrogen_bonds_accepted": 0, "angle_from_the_leaving_atom": 80}, {"atoms": "Si3–O5", "group": "O", "length_ang": 1.604, "bond_order": 0.89, "charge": -1.03, "hydrogen_bonds_accepted": 3, "angle_from_the_leaving_atom": 91}, {"atoms": "Si3–F8", "group": "F", "length_ang": 1.698, "bond_order": 0.5, "charge": -0.65, "hydrogen_bonds_accepted": 0, "angle_from_the_leaving_atom": 167}]}, "the products' complex"], "barrier_at_25_C_kJ_per_mol": {"ωB97M-V": 60.3, "PBE0-D3(BJ)": 58.7, "r²SCAN-D4": 50.3, "LC-ωPBE-D3(BJ)": 66.0, "ωB97M-V in C-PCM": 64.8}}, "net_reaction": {"about": "That bond's reaction with the neutral reagent, between separate molecules in the continuum with no explicit water, each at 1 mol/L but for water, which is pure. Against eight measured equilibria, ωB97M-V's net reactions are 28 kJ/mol (109%) too favourable for the four in which HF replaces a borate's OH, and 6 (47%) off on average for the rest. Against the NBS tables (Wagman et al., J. Phys. Chem. Ref. Data 11, Suppl. 2, 1982), ωB97M-V in SMD hydrates a lone HF 14 kJ/mol (43%) too weakly, and a water 4 kJ/mol (16%) too strongly, which by itself makes the side with HF too high.", "smiles": "F + NC[Si](O)(O)O[SiH3] >> NC[Si](O)(O)F + O[SiH3]", "free_energy_at_25_C_kJ_per_mol": {"ωB97M-V": -30.9, "PBE0-D3(BJ)": -29.4, "r²SCAN-D4": -33.8, "LC-ωPBE-D3(BJ)": -28.0, "CCSD(T)": -29.2, "ωB97M-V in C-PCM": -27.1}, "energy_without_thermal_terms_by_ωB97M-V_kJ_per_mol": -24.1}, "starts_in_the_search": 9633, "series": ["Si(OH)₂R–OSiH₃, in which what changes is the group R on the centre", "Si(CH₂NH₂)(OH)₂–OSiH₃ with each etchant"], "structures_ang": {"the separate cluster": ["N -1.059 0.632 -1.532", "C 0.267 1.079 -1.071", "Si 1.018 -0.174 0.078", "O 1.185 -1.661 -0.619", "O 2.465 0.431 0.565", "O 0.057 -0.453 1.368", "Si -1.498 -0.588 1.896", "H -1.496 1.349 -2.113", "H -0.977 -0.198 -2.120", "H 0.977 1.313 -1.890", "H 0.149 2.013 -0.495", "H 1.740 -1.738 -1.410", "H 3.045 -0.106 1.126", "H -2.243 -1.572 1.075", "H -2.178 0.728 1.840", "H -1.448 -1.055 3.302"], "the reactants' complex": ["N -2.150 0.196 -0.842", "C -1.796 -0.625 0.359", "Si 0.078 -0.787 0.619", "O 0.663 -1.667 -0.656", "O 0.777 0.624 0.835", "O 0.240 -1.796 1.924", "Si 0.779 -1.758 3.476", "F -0.501 -0.642 -2.735", "O 2.726 1.271 -0.805", "O -0.558 2.570 -0.438", "O 0.790 1.663 -2.795", "H -1.644 -0.160 -1.702", "H -1.832 1.179 -0.718", "H -2.245 -1.620 0.225", "H -2.271 -0.163 1.237", "H 0.311 -1.345 -1.535", "H -3.159 0.202 -1.022", "H 0.479 -3.071 4.095", "H 0.097 -0.687 4.246", "H 2.244 -1.522 3.521", "H 3.290 0.494 -0.933", "H 2.018 0.978 -0.147", "H -0.043 1.919 0.120", "H -0.159 2.445 -1.327", "H 1.551 1.510 -2.189", "H 0.313 0.792 -2.814"], "saddle 1": ["N -1.808 1.363 0.713", "C -1.664 0.427 -0.423", "Si -0.340 -0.870 -0.101", "O -0.514 -2.329 -0.882", "O 1.186 -0.392 0.365", "O -0.856 -1.388 1.423", "Si -0.209 -1.686 2.892", "F 0.441 -0.308 -2.069", "O 0.369 2.977 0.638", "O 2.566 -1.646 -2.873", "O 1.121 2.290 -1.991", "H -1.961 0.848 1.582", "H -2.633 1.953 0.586", "H -1.437 1.006 -1.326", "H -2.603 -0.126 -0.626", "H -0.257 -2.268 -1.814", "H -0.442 2.373 0.740", "H -1.268 -2.266 3.756", "H 0.287 -0.439 3.530", "H 0.919 -2.652 2.814", "H 1.037 2.596 1.228", "H 0.877 2.547 -1.074", "H 2.839 -2.165 -2.102", "H 1.769 -1.143 -2.565", "H 0.860 1.342 -2.058", "H 1.720 -0.046 -0.363"], "intermediate 1": ["N -2.474 -0.325 0.081", "C -1.223 0.021 0.783", "Si 0.297 -1.059 0.447", "O 0.876 -2.114 1.636", "O 1.060 -1.009 -1.072", "O 1.382 0.200 1.048", "Si 2.599 0.175 2.134", "F -0.715 -2.399 -0.166", "O -2.369 0.797 -2.361", "O 1.189 2.628 -0.301", "O 0.341 1.231 -2.591", "H -3.283 0.073 0.562", "H -2.603 -1.337 0.070", "H -0.959 1.061 0.538", "H -1.350 0.003 1.885", "H 0.481 -2.996 1.581", "H 0.715 -1.696 -1.661", "H 2.131 -0.097 3.520", "H 3.225 1.525 2.133", "H 3.659 -0.814 1.801", "H -2.689 0.154 -3.011", "H -2.440 0.322 -1.456", "H 0.860 2.297 -1.165", "H 1.257 1.801 0.228", "H 0.675 0.444 -2.105", "H -0.641 1.115 -2.558"], "saddle 2": ["N 0.574 1.395 -2.209", "C -0.399 0.360 -1.795", "Si 0.452 -1.129 -1.024", "O -0.397 -2.543 -0.873", "O 1.799 -0.893 -0.110", "O -0.693 -0.681 0.961", "Si -2.219 -0.182 1.169", "F 1.276 -1.618 -2.392", "O 0.253 -2.536 2.657", "O 1.463 2.761 -0.023", "O 1.230 0.868 1.978", "H 1.316 0.990 -2.783", "H -0.098 -1.844 2.031", "H -0.984 -0.027 -2.652", "H -1.120 0.829 -1.113", "H -0.910 -2.564 -0.052", "H 0.113 2.088 -2.804", "H -2.348 1.307 1.123", "H -2.766 -0.615 2.490", "H -3.141 -0.719 0.123", "H 1.151 2.265 -0.851", "H 1.158 -2.697 2.352", "H 1.712 -0.351 0.704", "H 0.888 3.537 0.039", "H 0.403 0.381 1.720", "H 1.286 1.615 1.335"], "the products' complex": ["N 0.810 0.660 1.608", "C -0.465 0.201 2.240", "Si -1.487 -0.905 1.090", "O -2.002 0.014 -0.172", "O -0.763 -2.260 0.716", "O 0.072 1.438 -0.847", "Si 0.060 2.923 -1.475", "F -2.857 -1.176 1.945", "O -0.445 -2.702 -1.874", "O 1.915 -1.837 0.635", "O 1.449 -0.624 -1.884", "H 1.317 1.324 2.203", "H 0.613 1.114 0.660", "H -0.217 -0.326 3.173", "H -1.044 1.098 2.509", "H -1.268 0.610 -0.536", "H 1.435 -0.148 1.415", "H 0.672 3.937 -0.560", "H 0.820 3.010 -2.761", "H -1.323 3.410 -1.773", "H -1.283 -2.509 -2.320", "H -0.629 -2.556 -0.895", "H 1.946 -1.434 -0.262", "H 0.961 -2.111 0.712", "H 0.949 0.166 -1.537", "H 0.763 -1.317 -2.008"], "saddle 3": ["N -1.963 1.076 -1.540", "C -1.891 -0.023 -0.529", "Si -0.117 -0.677 -0.249", "O 0.325 -2.248 -0.695", "O 1.011 0.441 0.074", "O -0.517 -1.205 1.368", "Si -0.037 -2.419 2.333", "F 0.090 -0.349 -2.197", "O 1.862 0.808 2.510", "O 2.691 0.723 -1.927", "O -0.032 2.805 -0.355", "H -1.443 1.910 -1.188", "H -2.922 1.352 -1.776", "H -2.546 -0.837 -0.875", "H -2.310 0.366 0.408", "H 0.569 -2.273 -1.632", "H -1.465 0.764 -2.387", "H -0.415 -2.097 3.736", "H 1.435 -2.642 2.304", "H -0.690 -3.713 1.987", "H 1.518 0.641 1.570", "H 2.541 1.490 2.405", "H 2.080 0.376 -2.598", "H 2.106 0.642 -1.108", "H 0.419 1.922 -0.143", "H -0.296 3.167 0.503"], "intermediate 2": ["N -1.954 -0.018 -1.671", "C -0.858 -1.038 -1.660", "Si 0.150 -1.021 -0.027", "O 0.278 -2.378 0.993", "O 0.981 0.347 0.283", "O -1.347 -0.567 0.876", "Si -1.541 0.396 2.165", "F 1.486 -1.774 -0.997", "O -0.315 2.224 -1.005", "O 2.384 0.590 2.481", "O 3.134 0.714 -1.157", "H -1.538 0.935 -1.589", "H -2.545 -0.147 -0.839", "H -0.213 -0.823 -2.521", "H -1.321 -2.023 -1.827", "H 1.027 -2.930 0.727", "H -2.538 -0.058 -2.514", "H -0.574 0.109 3.264", "H -2.909 0.190 2.721", "H -1.420 1.846 1.844", "H 0.232 1.554 -0.472", "H 0.262 2.497 -1.733", "H 1.762 0.473 3.213", "H 1.818 0.485 1.650", "H 2.300 0.554 -0.601", "H 3.259 -0.136 -1.602"], "saddle 4": ["N -1.644 1.588 -1.039", "C -1.868 1.251 0.395", "Si -0.406 0.312 1.173", "O 0.557 1.084 2.304", "O 0.091 -1.000 0.396", "O 0.797 1.617 -0.175", "Si 2.078 1.114 -1.013", "F -1.375 -0.365 2.393", "O 2.345 -2.209 1.048", "O -1.075 -3.329 0.893", "O -1.014 -1.067 -2.000", "H -1.643 0.724 -1.616", "H -0.666 1.958 -1.082", "H -2.040 2.192 0.938", "H -2.784 0.650 0.472", "H 1.169 1.666 1.826", "H -2.325 2.254 -1.418", "H 1.749 0.181 -2.135", "H 2.796 2.266 -1.645", "H 3.101 0.414 -0.173", "H 1.504 -1.720 0.797", "H 3.055 -1.577 0.863", "H -0.907 -3.535 1.824", "H -0.651 -2.429 0.752", "H -0.316 -0.953 -2.661", "H -0.529 -1.087 -1.116"]}, "run_times": ["search by a learned potential (OrbMol-v2) plus a model of solvation (26 atoms): 499 s on 32 vCPUs (Intel Xeon).", "convergence of saddles, with the descents to their ends, by B3LYP-D4 in C-PCM water, in PySCF, 4 runs (26 atoms): 451 to 598 s each on 8 vCPUs (AMD EPYC).", "relaxation of the lowest candidates by B3LYP-D4 in C-PCM water, in PySCF, 4 runs (26 atoms): 235 to 921 s each on 8 vCPUs (AMD EPYC, Intel Xeon).", "vibrations by B3LYP-D4 in C-PCM water, in PySCF, 10 runs (16 to 26 atoms): 150 to 973 s each on 16 vCPUs (AMD EPYC, Intel Xeon).", "def2-TZVPD single points in PySCF, in four functionals in SMD water, and in ωB97M-V also in C-PCM and a vacuum, 15 runs (2 to 26 atoms): 11 to 1,299 s each on 4 vCPUs (AMD EPYC, Intel Xeon).", "search by a learned potential (OrbMol-v2) plus a model of solvation, 8 runs (10 to 16 atoms): 43 to 170 s each on 16 vCPUs (AMD EPYC, Intel Xeon).", "relaxation of the lowest candidates by B3LYP-D4 in C-PCM water, in PySCF, 7 runs (2 to 16 atoms): 12 to 267 s each on 4 vCPUs (AMD EPYC, Intel Xeon).", "vibrations by B3LYP-D4 in C-PCM water, in PySCF, 5 runs (2 to 12 atoms): 7 to 210 s each on 4 vCPUs (AMD EPYC, Intel Xeon).", "search by a learned potential (OrbMol-v2) plus a model of solvation, 2 runs (2 to 6 atoms): 11 to 18 s each on 4 vCPUs (AMD EPYC)."]}